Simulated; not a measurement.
{"subject": "Diffusion of one Co adatom on one layer of pseudomorphic Rh on Ru(0001)", "series": ["Adatoms on one layer of pseudomorphic Rh on Ru(0001), in which the adatom changes", "Co adatoms on Ru(0001), with a pseudomorphic cap beneath them, in which the cap changes"], "substrate": "The cell has Rh₁₆Ru₄₈ and one adatom, in 10.79 × 10.79 Å at 60°, and is 21.9 Å high. It was cut from the hcp crystal (a = 2.697 Å in r²SCAN+rVV10, and r²SCAN+rVV10's c/a of 1.577), with close-packed rows along x, and its lowest 32 atoms are held. The added element's arrangement is a chosen model, begun on the sites that continue the metal's own stacking, and wasn't compared with others, such as mixed, clustered or misfitted ones. The clean slab was relaxed in each semilocal method, also from one random shake, which found nothing lower by over 0.02 eV. No other reconstruction was tried, whatever the real face does.", "method": {"r²SCAN+rVV10": "Plane-wave PAW in the DFT code, with a cutoff of 510 eV (the middle of a smooth one), 3 × 3 k-points centred on Γ, Gaussian smearing of 0.15 eV extrapolated to zero, and a dipole correction. Spin is collinear, with a free moment. Each site and saddle is converged to 0.03 eV/Å on DFT's own forces, and each saddle's DFT curvature along its path is negative or nearly zero, unless a doubt says otherwise. Forces had an SCF tolerance of 1e-6 eV an atom, which is looser than the default. Each energy had the default, and the program's search for lower electronic states.", "PBEsol": "Converged in the same way at its own lattice constant (-0.2%), with a cutoff of 420 eV. Its points began at r²SCAN+rVV10's, and it had no search of its own for other sites or paths.", "RPBE": "Converged in the same way at its own lattice constant (+1.4%), with a cutoff of 420 eV. Its points began at r²SCAN+rVV10's, and it had no search of its own for other sites or paths.", "search": "The learned potential PET-OMat-S v1.0.0, corrected to this case's 12 r²SCAN+rVV10 points, proposed the structures. From 6 unlike places it found 2 sites and traced 2 paths between sites, and 4 exchanges with one surface atom, of which DFT followed the lowest if it came within about 0.6 eV of the hops. Every energy here is DFT's, but which sites a saddle joins, and the stability of each point in other directions, rest on that corrected potential. An exchange that DFT didn't follow can still end far below the adatom's lowest site.", "left_out": "The energies have no zero-point or thermal part, and no spin–orbit coupling. The cell is neutral, and the surface has no defects but those named."}, "known_errors": ["No measurement on a strained, capped, alloyed or partly covered metal was compared. Against 87 measured barriers on flat faces, mostly of metals, r²SCAN+rVV10's median error is 26% (0.08 eV), more often too high than too low, which misses our mark of 20%. Between cases that share an adatom or a substrate and differ by over 0.1 eV, it has the right order in 169 of 186 pairs, with a mean error of 47% of the mean difference. The measurements have errors too, and those of different laboratories sometimes differ severalfold. On the 67 that all three have, the median errors are 25% in r²SCAN+rVV10, 26% in PBEsol and 19% in RPBE.", "Against 26 measured adsorption energies of metal atoms, nearly all on metals, r²SCAN+rVV10's median error is 26% (0.53 eV; always guessing the measured median gives 15%), and it binds too strongly in 21. That misses our mark of 10%.", "A harder search from other starts, begun on another potential, was made for 24 random cases of this sort. It changed none of 31 barriers by over 0.03 eV, and 2 more had a value in only one of the searches. Rearranged structures are only met by chance, and it met one over 0.1 eV below the usual search's lowest in 1 of those cases. In one its lowest site was 1.6 eV (20%) higher.", "In 15 random cases on flat metals, two more layers with a finer k-mesh and more vacuum changed barriers by a mean of 0.01 eV (2% of their mean size) and at most 0.03 eV, and adsorption energies by a mean of 0.04 eV (1% or less of their mean size) and at most 0.14 eV. In 1 case the larger cell gave no barrier. In one more the two cells' lowest sites were unlike structures, 2.8 eV apart.", "In 11 random cases on flat metals, a wider cell changed barriers by a mean of 0.01 eV (3% of their mean size) and at most 0.07 eV, and adsorption energies by a mean of 0.04 eV (1% of their mean size) and at most 0.11 eV. In one more the two cells' lowest sites were unlike structures, 1.1 eV apart."], "meanings": "An adsorption energy is from the clean slab and the free atom, and is negative where the atom binds. A barrier for hopping is the highest saddle on the lowest route that was found from the adatom's lowest site to a copy of it, less that site's energy. A structure counts as rearranged, and not as a site, if an atom of the slab has left its place, or if the adatom lies over 2 Å below where it would touch the slab from above (by covalent radii).", "energies_eV": {"barrier for hopping, in the easiest direction": {"r²SCAN+rVV10": 0.121, "PBEsol": 0.232, "RPBE": 0.166}, "adsorption energy": {"r²SCAN+rVV10": -3.735, "PBEsol": -4.326, "RPBE": -3.103}}, "agreement_between_methods": ["The barrier for hopping spans 0.111 eV among these 3 methods, or 64% of their mean size.", "The adsorption energy spans 1.223 eV among these 3 methods, or 33% of their mean size.", "They agree on the sign of each energy that more than one of them gives."], "rates_per_second": {"about": "At 25, 100, 250 and 400 °C, for crossing one copy of that saddle from the site that its barrier counts from, by transition-state theory with no tunnelling or recrossing. Every method takes r²SCAN+rVV10's prefactors, which treat the adatom alone, on a held slab, as a quantum harmonic oscillator. The prefactors haven't been checked against measurements, and an error of 0.1 eV in a barrier changes a rate 49-fold at 25 °C and 5.6-fold at 400 °C.", "hopping, in the easiest direction": {"prefactor": "1.8e12, 1.8e12, 1.8e12, 1.8e12 (from vibrations of 2.6, 2.6 and 6.0 THz at the site, and 3.7 and 6.2 THz across the saddle)", "note": "The barrier is under 3 kT from 250 °C in r²SCAN+rVV10, and from 400 °C in RPBE. The motion is then no longer by separate hops, and the rate is only a scale.", "r²SCAN+rVV10": "1.6e10, 4.2e10, 1.2e11, 2.2e11", "PBEsol": "2.2e8, 1.3e9, 1.1e10, 3.3e10", "RPBE": "2.8e9, 1.0e10, 4.5e10, 1.0e11", "fastest_over_slowest": "75, 32, 12, 6.8"}}, "routes_in_r²SCAN+rVV10": {"barrier for hopping, in the easiest direction": "Routes of this height span the whole plane. On the corrected potential one of them has 2 moves, of 1.5 and 1.6 Å, and advances by (-2.7, 0.0) Å."}, "sites_and_saddles_in_r²SCAN+rVV10": {"lowest site": {"place": "an hcp hollow (above an atom of the second layer)", "nearest_neighbours_A": "2 Rh at 2.43, 1 Rh at 2.44", "height_over_the_clean_slab's_outermost_atom_A": 1.85, "most_displaced_atom_of_the_slab": "Rh, by 0.04 Å", "adatom's_Bader_charge_e": 0.36, "adatom's_Hirshfeld_moment_muB": 2.31, "cell's_moment_muB": 2.75, "change_in_the_work_function_eV": -0.44, "atoms_around_the_adatom_A": "Co 0.00 0.00 0.00; Rh -1.38 -0.80 -1.84; Rh 1.38 -0.80 -1.84; Rh 0.00 1.59 -1.84; Rh 0.00 -3.11 -1.84; Rh -2.69 1.56 -1.84; Rh 2.70 1.56 -1.84; Ru 0.00 0.00 -3.97"}, "saddle of the hop": {"energy_over_the_lowest_site_eV": 0.121, "place": "a bridge", "nearest_neighbours_A": "2 Rh at 2.37", "height_over_the_clean_slab's_outermost_atom_A": 1.9, "most_displaced_atom_of_the_slab": "Rh, by 0.06 Å", "adatom's_Bader_charge_e": 0.36, "adatom's_Hirshfeld_moment_muB": 2.34, "cell's_moment_muB": 2.81, "change_in_the_work_function_eV": -0.45, "adatom's_rough_share_of_the_motion_along_the_path": 0.98, "atoms_around_the_adatom_A": "Co 0.00 0.00 0.00; Rh -0.69 1.21 -1.92; Rh 0.71 -1.21 -1.92; Rh 2.00 1.15 -1.86; Rh -2.00 -1.16 -1.87; Rh 0.68 3.51 -1.89; Rh -3.38 1.17 -1.89; Rh -0.68 -3.51 -1.89; Rh 3.38 -1.17 -1.89; Ru -0.68 -0.40 -4.03"}, "other site 1": {"energy_over_the_lowest_site_eV": 0.034, "place": "an fcc hollow (above no atom of the second layer)", "nearest_neighbours_A": "3 Rh at 2.45", "height_over_the_clean_slab's_outermost_atom_A": 1.89, "most_displaced_atom_of_the_slab": "Rh, by 0.02 Å", "adatom's_Bader_charge_e": 0.36, "adatom's_Hirshfeld_moment_muB": 2.29, "cell's_moment_muB": 2.77, "change_in_the_work_function_eV": -0.47, "atoms_around_the_adatom_A": "Co 0.00 0.00 0.00; Rh 0.00 -1.57 -1.88; Rh -1.36 0.79 -1.88; Rh 1.37 0.79 -1.88; Rh -2.69 -1.55 -1.88; Rh 2.70 -1.55 -1.88; Rh 0.00 3.12 -1.88"}}, "clean_surface": {"work_function_eV": {"r²SCAN+rVV10": 5.1, "PBEsol": 5.18, "RPBE": 4.85}, "top_layer's_d_band_centre_from_the_Fermi_level_eV": {"r²SCAN+rVV10": {"Rh": -1.98}}}, "free_atom": {"moment_muB": {"r²SCAN+rVV10": 3.0, "PBEsol": 3.0, "RPBE": 3.0}}, "run_times": ["r²SCAN+rVV10 relaxation of a bulk metal in the DFT code (2 atoms): 12 s on 8 vCPUs (AMD EPYC).", "r²SCAN+rVV10 relaxation of a clean slab (64 atoms): 350 s on 16 vCPUs (AMD EPYC).", "search for sites and paths on the learned potential PET-OMat-S v1.0.0 (65 atoms): 116 s on 8 vCPUs (Intel Xeon).", "r²SCAN+rVV10 single points that steer the search in the DFT code, 3 runs (65 atoms): 239 to 707 s each on 16 vCPUs (AMD EPYC 9755, Intel Xeon, Intel Xeon 6975P-C).", "search for sites and paths on the learned potential PET-OMat-S v1.0.0, corrected to the DFT points so far, 2 runs (65 atoms): 89 to 163 s each on 8 vCPUs (AMD EPYC).", "r²SCAN+rVV10 points that settle a minimum, and its search for lower states, in the DFT code, 2 runs (65 atoms): 1,299 to 1,382 s each on 16 vCPUs (Intel Xeon, Intel Xeon Platinum 8488C).", "r²SCAN+rVV10 points that settle a saddle, and its search for lower states, in the DFT code (65 atoms): 2,480 s on 16 vCPUs (Intel Xeon).", "r²SCAN+rVV10 single point of a clean slab, with the search for lower states, in the DFT code (64 atoms): 1,532 s on 16 vCPUs (Intel Xeon).", "r²SCAN+rVV10 states of a free atom in the DFT code (1 atoms): 152 s on 8 vCPUs (AMD EPYC).", "r²SCAN+rVV10 single points for the adatom's vibrations in the DFT code, 2 runs (65 atoms): 1,818 to 2,657 s each on 16 vCPUs (Intel Xeon).", "PBEsol relaxation of a bulk metal in the DFT code (2 atoms): 8 s on 8 vCPUs (AMD EPYC).", "PBEsol relaxation of a clean slab, 2 runs (64 atoms): 11 to 183 s each on 16 vCPUs (AMD EPYC).", "PBEsol single point of a clean slab, with the search for lower states, in the DFT code (64 atoms): 203 s on 16 vCPUs (AMD EPYC).", "PBEsol states of a free atom in the DFT code (1 atoms): 26 s on 8 vCPUs (AMD EPYC).", "PBEsol points that settle a minimum, and its search for lower states, in the DFT code, 2 runs (65 atoms): 363 to 410 s each on 16 vCPUs (Intel Xeon, Intel Xeon 6975P-C).", "PBEsol points that settle a saddle, and its search for lower states, in the DFT code (65 atoms): 1,019 s on 16 vCPUs (Intel Xeon).", "RPBE relaxation of a bulk metal in the DFT code (2 atoms): 8 s on 8 vCPUs (AMD EPYC).", "RPBE relaxation of a clean slab, 2 runs (64 atoms): 17 to 183 s each on 16 vCPUs (AMD EPYC).", "RPBE single point of a clean slab, with the search for lower states, in the DFT code (64 atoms): 189 s on 16 vCPUs (AMD EPYC).", "RPBE states of a free atom in the DFT code (1 atoms): 30 s on 8 vCPUs (AMD EPYC).", "RPBE points that settle a minimum, and its search for lower states, in the DFT code, 2 runs (65 atoms): 292 to 372 s each on 16 vCPUs (Intel Xeon, Intel Xeon 6975P-C).", "RPBE points that settle a saddle, and its search for lower states, in the DFT code (65 atoms): 1,440 s on 16 vCPUs (Intel Xeon)."]}